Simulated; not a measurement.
{"formula": "Tl3SmHo2S6", "space_group": "C2/m", "property": "Bader charges", "method": {"name": "r²SCAN+rVV10, with Bader's analysis of the density", "program": "our DFT code", "known_error": "In our tests on ten compounds of lanthanides with 4f in the core, our DFT code's charge on the lanthanide was 0.03 to 0.08 e higher than VASP's, and no other element's differed by more."}, "notes": ["A Bader charge is not an oxidation state: in a salt it's usually smaller, and in an alloy it also counts how the atoms share the space.", "Our own script averages the atoms' charges, and gives any maximum of the density on a bond between two like atoms of a non-metal or metalloid to those atoms.", "The values leave out spin–orbit coupling.", "The remaining notes are on the crystal's structure and ground state.", "Sm and Ho are calculated as trivalent, with their 4f electrons held in the core, so those moments and levels are left out. Their PAW files are pslibrary's, regenerated with an added f projector that was set by agreement with VASP.", "Sm's empty 4f level may really lie below the conduction band, and narrow the gap.", "The gap in r²SCAN+rVV10 is typically 20 to 30% too narrow, by our tests.", "With spin–orbit coupling a gap in r²SCAN+rVV10 is usually too narrow, so it needn't be nearer the real one than the gap without.", "The ground state's values with spin–orbit coupling are our DFT code's without it, plus the changes that VASP finds in r²SCAN, since our DFT code can't add it with our PAW files that hold 4f electrons in the core."], "caution": "The crystal's structure or ground state is in some doubt; see the notes after the results.", "structure": {"cell": {"a": 6.935, "b": 12.009, "c": 7.804, "beta": 107.22}, "sites": [["Tl", "2a", 0, 0, 0], ["Tl", "4g", 0, 0.3346, 0], ["Sm", "2d", 0, 0.5, 0.5], ["Ho", "4h", 0, 0.1667, 0.5], ["S", "4i", 0.2261, 0, 0.6996], ["S", "8j", 0.2374, 0.3297, 0.7013]], "relaxed_in": "r²SCAN+rVV10", "starting_structure": "a calculated one from the Alexandria database"}, "values": {"mean_charges_e": {"Tl": 0.61, "Sm": 1.93, "Ho": 1.95, "S": -1.28}, "mean_basin_volumes_Å3": {"Tl": 29.4, "Sm": 17.6, "Ho": 15.3, "S": 29.0}}, "ground_state": {"method": "r²SCAN+rVV10", "program": "our DFT code", "energy_above_hull_meV_per_atom": 2, "magnetic_order_without_4f_moments": "none"}, "notes_on_the_results": {"notes": ["The remaining notes are on the crystal's structure and ground state.", "The ground state's band edges weren't searched for again with spin–orbit coupling, so its gap with that may be too wide."]}, "run_times": {"this_property": ["Our DFT code, r²SCAN+rVV10 single point with Bader charges (12 atoms, 135 k-points): 17 s on 16 vCPUs (Intel Xeon)."]}}